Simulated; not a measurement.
{"formula": "CuTi3Sn2(PO4)6", "space_group": "P1", "property": "effective masses", "method": {"name": "r²SCAN+U without spin–orbit coupling or phonons, as the bare bands' conductivity masses, averaged over each edge's carriers at 300 K", "program": "The DFT code and BoltzTraP2 26.3.1"}, "notes": ["A carrier's mass is the harmonic mean over directions.", "The distance to the next band is the least at one k-point, among the states within 0.1 eV of the edge.", "A density-of-states mass is that of one band with both spins which would hold as many carriers.", "The moments are held in their order, which a real crystal may have lost at 300 K. Another order, even of nearly the same energy, can halve or double a heavy mass.", "Values are capped at 50 mₑ. A heavier mass is only rough, and the interpolation's noise can make it far too light.", "These masses can depend strongly on the U, and with the same U two codes differed by a quarter in one of our tests. Real carriers in such a crystal may hop as small polarons, which are left out.", "Coordinates of k are in the reciprocal axes of the conventional cell.", "The remaining notes are on the crystal's structure and ground state.", "r²SCAN binds monovalent Cu in oxides too weakly against divalent Cu and the metal, by about 0.1 eV for each Cu atom in our test against measurement. So it makes Cu₂O unstable against CuO and Cu, though the real one is stable.", "r²SCAN+U can choose the wrong magnetic order, or give one to a crystal that really has none."], "caution": "Some of these results are doubtful; see the notes after them.", "structure": {"cell": {"a": 8.279, "b": 8.363, "c": 9.074, "alpha": 62.79, "beta": 63.97, "gamma": 60.42}, "sites": [["Cu", "1a", 0, 0, 0], ["Ti", "1a", 0.3263, 0.3005, 0.0733], ["Ti", "1a", 0.5347, 0.5082, 0.4543], ["Ti", "1a", 0.838, 0.8077, 0.5479], ["Sn", "1a", 0.1471, 0.1254, 0.5993], ["Sn", "1a", 0.7112, 0.6622, 0.9657], ["P", "1a", 0.1463, 0.4091, 0.763], ["P", "1a", 0.2154, 0.9039, 0.261], ["P", "1a", 0.4396, 0.6836, 0.7609], ["P", "1a", 0.6423, 0.2023, 0.2604], ["P", "1a", 0.7087, 0.1139, 0.7731], ["P", "1a", 0.9313, 0.6136, 0.2564], ["O", "1a", 0.0504, 0.8819, 0.4339], ["O", "1a", 0.1357, 0.4648, 0.2123], ["O", "1a", 0.1579, 0.413, 0.9239], ["O", "1a", 0.1597, 0.2101, 0.7843], ["O", "1a", 0.1872, 0.8715, 0.1242], ["O", "1a", 0.2164, 0.1052, 0.2095], ["O", "1a", 0.2403, 0.8472, 0.78], ["O", "1a", 0.2942, 0.4721, 0.6008], ["O", "1a", 0.4061, 0.7523, 0.3017], ["O", "1a", 0.4411, 0.5034, 0.9166], ["O", "1a", 0.4959, 0.1885, 0.2109], ["O", "1a", 0.503, 0.6473, 0.5904], ["O", "1a", 0.5291, 0.1318, 0.9249], ["O", "1a", 0.5459, 0.3825, 0.3168], ["O", "1a", 0.5923, 0.7521, 0.746], ["O", "1a", 0.6746, 0.2658, 0.6038], ["O", "1a", 0.6764, 0.0242, 0.4254], ["O", "1a", 0.7825, 0.9133, 0.7492], ["O", "1a", 0.7846, 0.5211, 0.3135], ["O", "1a", 0.8249, 0.2073, 0.1171], ["O", "1a", 0.8743, 0.123, 0.805], ["O", "1a", 0.8893, 0.7946, 0.1067], ["O", "1a", 0.9119, 0.6533, 0.4176], ["O", "1a", 0.9432, 0.5621, 0.7406]], "relaxed_in": "r²SCAN+U (U = 1.4 eV on Ti)", "starting_structure": "a calculated one from the Alexandria database"}, "values": {"electron_mass_mₑ": 16, "electron_masses_by_direction_mₑ": {"at 5° from [1−11]": 7.5, "at 11° from [11−1]": 30, "at 11° from [1−1−1]": "over 50"}, "electron_density_of_states_mass_mₑ": 6.6, "effective_density_of_conduction_states_at_300_K_per_cm3": 4.2e+20, "conduction_bottom_at": "Γ", "distance_to_the_next_conduction_band_of_its_spin_eV": 0.94, "distance_to_the_conduction_bottom_of_the_other_spin_eV": 1.01, "hole_mass_mₑ": 40, "hole_masses_by_direction_mₑ": {"at 7° from b": 22, "at 7° from [10−1]": 36, "at 8° from [1−11]": "over 50"}, "hole_density_of_states_mass_mₑ": 12, "effective_density_of_valence_states_at_300_K_per_cm3": 1e+21, "valence_top_at": "zone-boundary point k = (0.5, 0.5, 0.5)", "distance_to_the_next_valence_band_of_its_spin_eV": 0.72, "distance_to_the_valence_top_of_the_other_spin_eV": 0.55}, "ground_state": {"method": "r²SCAN+U", "program": "dft", "energy_above_hull_meV_per_atom": 42, "magnetic_order": "ferromagnetic", "kind_of_order_is_decided_in_this_method": false}, "notes_on_the_results": {"notes": ["Electrons, whose edge lies at Γ: 7.46 mₑ at 5° from [1−11], 30.2 at 11° from [11−1] and 64 at 11° from [1−1−1], with a harmonic mean of 16.4. Their density-of-states mass, that of one band with both spins which would hold as many carriers as all their valleys do, is 6.58 mₑ. At the edge's own wavevector, the next band of its spin lies 1.03 eV higher. Among the states within 0.1 eV of the edge, that vertical distance falls to about 0.94 eV. The other spin's edge lies about 1.01 eV higher.", "Holes, whose edge lies at the zone-boundary point k = (0.5, 0.5, 0.5): 22.1 mₑ at 7° from b, 36.2 at 7° from [10−1] and 760 at 8° from [1−11], with a harmonic mean of 40.5. Their density-of-states mass, that of one band with both spins which would hold as many carriers as all their valleys do, is 11.7 mₑ. At the edge's own wavevector, the next band of its spin lies 0.80 eV lower. Among the states within 0.1 eV of the edge, that vertical distance falls to about 0.72 eV. The other spin's edge lies about 0.55 eV lower.", "HSE06 puts the conduction bottom at zone-boundary point k = (0, 0.5, 0.5), so the electrons' masses may differ from these.", "HSE06 puts the valence top at zone-boundary point k = (0, 0.5, 0.5), so the holes' masses may differ from these.", "The gap of these bands, 1.02 eV, is well under HSE06's, 3.64, but HSE06 can overstate the gaps of such compounds, so either may be the nearer.", "The remaining notes are on the crystal's structure and ground state.", "The crystal's relaxation began in space group R3 with 36 atoms in the primitive cell, and didn't keep that symmetry.", "The magnetic order is undecided, since the lowest states are too close to rank with confidence. The spins lie 8.3 Å or more apart and hardly couple, so they would be paramagnetic at all but the lowest temperatures.", "The crystal has moments on Cu, which has no U, and in our tests on such compounds the gap in r²SCAN+U was typically a third of HSE06's."], "on_the_method": {"known_error": "We have no test on magnets or on bands as narrow as its electrons' and holes', whose masses depend strongly on the functional and the U, and whose real carriers often hop as small polarons."}}, "run_times": {"this_property": ["r²SCAN+U single point with band energies, 4 runs (36 atoms, 100 k-points, spin-polarised): from 3.7 min (bands at 117 k-points) to 9.4 min (bands at 320 k-points) on 16 vCPUs (Intel Xeon), summing to 24 min.", "BoltzTraP2, band interpolation and Boltzmann transport (36 atoms, 2 bands, 140 irreducible k-points): 2 s on 4 vCPUs (Intel Xeon).", "Together these used 6.4 vCPU-hours."]}}